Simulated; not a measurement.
{"formula": "PtTeCl", "space_group": "P4_2/mmc", "property": "band gap", "method": {"name": "HSE06, without phonons or spin–orbit coupling, but for the values that name the coupling", "program": "dft", "known_error": "In our tests HSE06 closed several narrow gaps, of up to 0.3 eV, and an optical one of 0.75 eV. A zero can also be false where the real crystal has a lower symmetry."}, "notes": ["The calculation keeps the crystal's symmetry, so it could miss a gap that needs orbitals or charges to order, or atoms to pair."], "values": {"band_gap_eV": 0.0, "band_gap_with_spin_orbit_eV": 0.0}, "structure": {"cell": {"a": 7.389, "c": 5.647}, "sites": [["Pt", "4j", 0.2572, 0, 0], ["Te", "4l", 0.2363, 0, 0.5], ["Cl", "4k", 0.2296, 0.5, 0.5]], "relaxed_in": "r²SCAN+rVV10", "starting_structure": "a calculated one from the Open Quantum Materials Database"}, "ground_state": {"method": "r²SCAN+rVV10", "program": "dft", "energy_above_hull_meV_per_atom": 0, "band_gap_eV": 0.0, "band_gap_with_spin_orbit_eV": 0.0, "magnetic_order": "none"}, "notes_on_the_results": {"notes": ["When HSE06 is made self-consistent with spin–orbit coupling, there is still no gap."]}, "run_times": {"this_property": ["HSE06 single point with band energies (12 atoms, 54 k-points, bands at 8 k-points): 38 s on 16 vCPUs (AMD EPYC).", "HSE06 single point (12 atoms, 54 k-points): 18 s on 16 vCPUs (AMD EPYC).", "r²SCAN+SOC single point with band energies (12 atoms, 96 k-points, with a search for the band edges over many further k-points): 29 s on 16 vCPUs (Intel Xeon).", "HSE06+SOC single point with band energies (12 atoms, 54 k-points, bands at 2 k-points): 2.7 min on 32 vCPUs (AMD EPYC).", "r²SCAN single point, 2 runs (12 atoms): 6 s (36 k-points) and 19 s (300 k-points) on 4 vCPUs (AMD EPYC).", "r²SCAN single point with band energies (12 atoms, 144 k-points, bands at 98 k-points): 12 s on 16 vCPUs (AMD EPYC).", "Together these used 1.9 vCPU-hours."]}}